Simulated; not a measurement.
{"formula": "BaAg2SiF8", "space_group": "P2/m", "property": "dielectric response", "method": {"name": "r²SCAN perturbation theory, at 0 K", "program": "dft", "known_error": "In our tests against measurements, in r²SCAN, electronic permittivities under 5, in transition metals' compounds, were typically 10% off (4 crystals), and static ones under 20 were 4% off (85, mostly measured at room temperature)."}, "notes": ["The indices and the reflectance, at normal incidence, hold well below the gap and above the vibrations, and the polarisability is by Clausius and Mossotti's relation. A single permittivity is a mean over directions, and the single index and the reflectance follow from the mean electronic permittivity. The principal indices are listed lowest first, and the birefringence is their spread.", "Tensors have x along a and y in the plane of a and b, and a Born tensor is that of the atom at its site's listed position, with a row for each direction of the field. An element's sites are numbered in the structure's order.", "The listed frequencies are harmonic, at Γ and transverse, with each degenerate set given once. Stability away from Γ wasn't calculated.", "The remaining notes are on the crystal's structure and ground state.", "r²SCAN puts Cu's and Ag's filled d levels too high, so such a compound's gap is typically 1 to 2 eV too narrow, and can close."], "structure": {"cell": {"a": 4.497, "b": 7.4, "c": 5.421, "beta": 98.99}, "sites": [["Ag", "2i", 0, 0.2618, 0], ["Ba", "1g", 0.5, 0, 0.5], ["Si", "1h", 0.5, 0.5, 0.5], ["F", "2m", 0.0488, 0, 0.7603], ["F", "2n", 0.1703, 0.5, 0.302], ["F", "4o", 0.375, 0.3348, 0.677]], "relaxed_in": "r²SCAN", "starting_structure": "a calculated one from the Alexandria database"}, "values": {"static_permittivity": 8.21, "electronic_permittivity": 2.38, "ionic_permittivity": 5.83, "refractive_index": 1.54, "principal_refractive_indices": [1.531, 1.546, 1.556], "birefringence": 0.026, "reflectance_below_the_gap": 0.046, "electronic_polarisability_Å3_per_formula_unit": 13.4, "static_permittivity_tensor": [[11.3, 0, 1.14], [0, 5.97, 0], [1.14, 0, 7.32]], "electronic_permittivity_tensor": [[2.37, 0, 0.02], [0, 2.42, 0], [0.02, 0, 2.37]], "born_charges_e": [{"site": "Ag", "mean": 1.3, "tensor": [[0.97, 0, -0.17], [0, 1.55, 0], [-0.2, 0, 1.37]]}, {"site": "Ba", "mean": 2.68, "tensor": [[3.09, 0, 0], [0, 2.61, 0], [0.02, 0, 2.33]]}, {"site": "Si", "mean": 3.71, "tensor": [[3.54, 0, 0.17], [0, 3.85, 0], [0.36, 0, 3.75]]}, {"site": "F1", "mean": -1.23, "tensor": [[-1.32, 0, 0.09], [0, -1.18, 0], [0.11, 0, -1.2]]}, {"site": "F2", "mean": -1.07, "tensor": [[-1.04, 0, -0.43], [0, -1.0, 0], [-0.43, 0, -1.16]]}, {"site": "F3", "mean": -1.09, "tensor": [[-0.96, -0.13, 0.21], [-0.15, -1.3, 0.22], [0.17, 0.22, -1.02]]}], "infrared_active_frequencies_cm-1": [51, 55, 86, 95, 106, 159, 164, 202, 255, 268, 276, 317, 447, 472, 485, 666, 718, 721], "permittivity_that_each_adds": [1.0, 1.33, 0.44, 0.02, 0.06, 0.86, 0.77, 0.61, 0.0, 0.01, 0.21, 0.03, 0.04, 0.04, 0.03, 0.13, 0.14, 0.13], "other_optical_frequencies_cm-1": [34, 53, 75, 99, 135, 161, 186, 189, 343, 392, 394, 415, 461, 471, 654], "highest_polar_longitudinal_frequency_cm-1": 783}, "ground_state": {"method": "r²SCAN", "program": "dft", "energy_above_hull_meV_per_atom": 95, "magnetic_order": "none"}, "notes_on_the_results": {"notes": ["Of the 5.83 that the ions add to the mean permittivity, 1.33 comes from the vibration at 55 cm⁻¹ (kinetic energy 57% Ag and 28% F), 1.00 from that at 51 cm⁻¹ (46% F and 45% Ba) and 0.86 from that at 159 cm⁻¹ (81% F and 11% Ba). The polar vibrations' mean frequency, weighted by what each adds and taken over inverse squares, is 77 cm⁻¹.", "The lowest optical vibration's kinetic energy is 97% Ag, and the highest one's 64% Si and 36% F.", "The structure's symmetry forbids piezoelectricity."]}, "run_times": {"this_property": ["r²SCAN DFPT Γ-point phonons, permittivity and Born charges with their ground state (12 atoms, 80 k-points, further k-points of its own for the field's response): 39 s on 16 vCPUs (AMD EPYC)."]}}